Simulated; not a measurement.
{"formula": "FeNiB2", "space_group": "Amm2", "property": "Bader charges", "method": {"name": "r²SCAN, with Bader's analysis of the density", "program": "our DFT code", "known_error": "In our tests on over 100 crystals, our DFT code's and VASP's mean charges of an element differed by 0.01 e in the median, and by about 0.3 e at most, in perchlorates, where our DFT code's match a calculation with all the electrons."}, "notes": ["Sites are numbered by element in the order of the structure's list, and are given only where an element's atoms differ by 0.05 e or more.", "A Bader charge is not an oxidation state: in a salt it's usually smaller, and in an alloy it also counts how the atoms share the space.", "Our own script averages the atoms' charges, and gives any maximum of the density on a bond between two like atoms of a non-metal or metalloid to those atoms.", "Electrons between the atoms, as in an electride, count as an atom's unless the density has a maximum there.", "The remaining notes are on the crystal's structure and ground state.", "r²SCAN can give a metal moments that are too large, or that the real one lacks, and can choose the wrong order."], "caution": "The crystal's structure or ground state is in some doubt; see the notes after the results.", "structure": {"cell": {"a": 2.964, "b": 2.92, "c": 7.361}, "sites": [["Fe", "2a", 0, 0, 0], ["Ni", "2b", 0.5, 0, 0.2866], ["B", "2a", 0, 0, 0.7138], ["B", "2b", 0.5, 0, 0.5736]], "relaxed_in": "r²SCAN", "starting_structure": "a calculated one from the Open Quantum Materials Database"}, "values": {"mean_charges_e": {"Fe": 0.56, "Ni": 0.2, "B": -0.38}, "charges_of_unlike_sites_e": {"B1": -0.35, "B2": -0.42}, "mean_basin_volumes_Å3": {"Fe": 8.7, "Ni": 9.0, "B": 7.1}}, "ground_state": {"method": "r²SCAN", "program": "our DFT code", "energy_above_hull_meV_per_atom": 0, "magnetic_order": "antiferromagnetic"}, "notes_on_the_results": {"notes": ["The remaining notes are on the crystal's structure and ground state.", "In its magnetic order, a distortion shifts atoms by up to 0.01 Å, which is averaged out in the structure that is given."]}, "run_times": {"this_property": ["Our DFT code, r²SCAN single point with Bader charges (16 atoms, 1,824 k-points, spin-polarised): 2.2 min on 16 vCPUs (AMD EPYC)."]}}